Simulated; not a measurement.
{"formula": "La5CoAg", "space_group": "C2/c", "property": "plasma frequency and Fermi velocity", "method": {"name": "r²SCAN", "program": "The DFT code and BoltzTraP2 26.3.1", "known_error": "In our tests on 28 metals, its plasma frequencies missed the measured ones by 13% in the median and were mostly too high, most of all in the magnets Fe and FeSn, at 1.7 and 2.6 times the measured."}, "notes": ["BoltzTraP2 interpolated the bands from 1045 irreducible k-points. The sums over the Fermi surface are at 300 K, without spin–orbit coupling. The plasma frequency is Drude's, unscreened. All electrons are taken to have one mean free path λ, which isn't calculated. Correlations that make electrons heavier are left out.", "The remaining notes are on the crystal's structure and ground state.", "r²SCAN puts the magnetic metals Cr, Fe and Co too low in energy beside many of their compounds, so one that has been made can seem unstable, most of all where that element is among its competing phases."], "values": {"plasma_frequency_eV": 1.84, "rms_fermi_velocity_1e5_m_per_s": 2.09, "resistivity_times_mean_free_path_1e-16_ohm_m2": 32.8, "lowest_plasma_frequency_eV": 1.54, "highest_plasma_frequency_eV": 2.1, "resistivity_times_mean_free_path_along_best_axis_1e-16_ohm_m2": 25.9, "resistivity_times_mean_free_path_along_worst_axis_1e-16_ohm_m2": 42.4}, "structure": {"cell": {"a": 10.264, "b": 7.221, "c": 12.026, "beta": 106.98}, "sites": [["La", "4e", 0, 0.0386, 0.25], ["La", "8f", 0.1101, 0.3008, 0.5489], ["La", "8f", 0.2405, 0.2046, 0.1377], ["Co", "4a", 0, 0, 0], ["Ag", "4e", 0, 0.4641, 0.25]], "relaxed_in": "r²SCAN", "starting_structure": "a calculated one from the Alexandria database"}, "ground_state": {"method": "r²SCAN", "program": "dft", "energy_above_hull_meV_per_atom": 82, "magnetic_order": "none"}, "notes_on_the_results": {"notes": ["The plasma frequency is 2.10 eV along b, 1.83 at 14° from the normal to the bc plane and 1.54 at 14° from c, with a root mean square of 1.84. On their own k-mesh, these sums have 0.90 states per eV and atom at the Fermi level.", "The resistivity times λ is 25.9 × 10⁻¹⁶ Ω m² along b, 33.9 at 21° from the normal to the bc plane and 42.4 at 12° from [10−1], with a harmonic mean of 32.8."]}, "run_times": {"this_property": ["r²SCAN single point with band energies, 7 runs (14 atoms, 120 k-points): from 34 s (bands at 57 k-points) to 4.1 min (bands at 1,045 k-points) on 16 vCPUs, summing to 10 min.", "BoltzTraP2, band interpolation and Boltzmann transport, 4 runs (14 atoms): from 4 s (10 bands, 57 irreducible k-points) to 7 s (11 bands, 1,045 irreducible k-points) on 4 vCPUs (AMD EPYC), summing to 21 s.", "Together these used 2.7 vCPU-hours."]}}